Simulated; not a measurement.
{"title": "Dissociative adsorption, on bare Ir(111): SiH₄ dissociates at its bond to H", "sort": "dissociative adsorption", "process": "Steps of this sort occur in chemical vapour and atomic layer deposition. These molecules and this surface are one of many combinations that were calculated for comparison, and need not be a working process.", "equation": "SiH₄ → SiH₃* + H*", "notation": "A star marks what is bound to the surface.", "surface": "bare Ir(111)", "molecules": ["SiH₄, silane"], "series": [{"series": "on several surfaces: SiH₄ dissociates at its bond to H", "what_changes": "the surface", "here": "bare Ir(111)"}, {"series": "on bare Ir(111): MH₄ dissociates at its bond to H", "what_changes": "the central atom M", "here": "Si"}, {"series": "on bare Ir(111): SiL₄ dissociates at its bond to L", "what_changes": "the ligand L", "here": "H"}, {"series": "on bare Ir(111): a precursor of Si dissociates at its bond to H", "what_changes": "the rest of the precursor", "here": "SiH₄"}, {"series": "on bare Ir(111): SiH₄ loses one H after another, the first as it arrives from the gas", "what_changes": "the number of ligands already lost", "here": 0}], "method": {"slab": "The slab was cut from the bulk crystal, with 4 atomic layers. The lowest 2 are held at the bulk's places. The cell has r²SCAN+rVV10's own lattice constants. For this record DFT relaxed all but the 32 held atoms of the slab's 64 (Ir₆₄), in a periodic cell of 10.84 by 10.84 Å at 120° (1.02 nm²) that is 25 Å high.", "dft": "Plane-wave PAW DFT in our DFT code, with a cutoff of 570 eV (around which the plane waves fade out), a 3×3 mesh of k-points shifted from Γ by 0.5 and 0.5 of a step, Gaussian smearing of 0.2 eV and a dipole correction. Each gas is one molecule in a box, at the same cutoff. Structures were converged on r²SCAN+rVV10's own forces, to 0.03 eV/Å unless a doubt says otherwise, by our optimiser, in which a learned potential only chooses the next point. Each energy is then a single point with a search for lower electronic states, magnetic ones included. The values in rev-vdW-DF2 and RPBE are such single points on r²SCAN+rVV10's structures, and not those methods' own minima or saddles. RPBE has no dispersion term, so can put a state that dispersion binds, as it does a large adsorbed molecule, far too high.", "search": "Paths were searched with the potential PET-MAD (PET-MAD-S 1.6, learned from r²SCAN without spin), with D3(BJ) added. From 6 choices of reacting atoms it relaxed 160 poses with the bonds half made, tried to climb from 28 of them to saddles, and drove the bonds from 20 other starts, and found 20 paths, repeats included. The choices were of these sorts: over one Ir atom; with the molecule's Si brought to an Ir atom bonded to nine Ir, and its H to an Ir atom bonded to nine Ir; with only the ligand brought to an Ir atom bonded to nine Ir. A second learned potential made 77 further searches for saddles and relaxed 200 poses of the adsorbed gas. One of the lowest paths was then tried in DFT. A lower path, or another reaction altogether, may exist. Any barrier between the gas and the path's start wasn't searched for in DFT.", "zero_point_terms": "They are harmonic, from the vibrations of 7 atoms at and around the reacting bonds, with all the others held. Each is for r²SCAN+rVV10's own states, and needn't suit a method whose value is between others."}, "known_errors": ["This sort of step missed our check against measurements. Against 10 barriers from the gas to the dissociation of H₂, CH₄ and NH₃ on elemental metals, derived from experiments, r²SCAN+rVV10 was off by 0.34 eV on average (55% of their mean size), and too low in 9. Of 24 differences over 0.3 eV between those cases, r²SCAN+rVV10 had the right sign in 24, and was off by 0.26 eV (35%) on average. Most of the references are for a rigid face, where ours relaxes. That of H₂ on Ru is on the way in from the gas, where ours is a later saddle. No precursor was checked.", "In 97 random steps of this kind, searched with one potential, a second search with twice the tries found a path more than 0.1 eV lower, or one with no barrier, in 16, where barriers averaged 0.9 eV. Three slower ones hadn't ended, and neither search can find a mechanism that wasn't among its routes.", "On our structures, mostly of non-metals, VASP's single points repeated 133 of r²SCAN+rVV10's barriers to 0.008 eV on average (1% of their mean size), and 159 reaction energies to 0.012 eV (1%). A finer k-mesh moved such values by under 0.01 eV on average (under 1%), and by 0.17 eV at most.", "Energies are electronic ones, extrapolated to no smearing, with no zero-point, thermal or entropy terms and no spin–orbit coupling. They hold for this slab and coverage, and the slab's size wasn't varied for this case."], "doubts": ["Some of these results are doubtful; see the notes after them."], "reacting_bonds": {"site_and_mechanism": "with the molecule's Si brought to an Ir atom bonded to nine Ir, and its H to an Ir atom bonded to nine Ir", "bonds_to_break": ["Si65–H67"], "pairs_that_the_search_drew_together": ["Si65–Ir52", "H67–Ir51"]}, "outcome": "No barrier was found along this path. DFT followed it downhill to the reacted state. It starts 0.23 eV below the reactants apart, with the gas's nearest atom 3.3 Å from one of the surface's.", "values": [{"quantity": "barrier from the path's start to its end", "definition": "No saddle was found, in r²SCAN+rVV10. The other methods didn't test that.", "eV": {"r²SCAN+rVV10": 0.0}}, {"quantity": "reaction energy, with further reactions", "definition": "The energy of the path's end less that of the reactants apart. It's negative where the step releases energy. The product is the minimum in which this path ends, and may not be the lowest. It isn't that of the equation as written, since other bonds have changed too (in the path's end, Ir51–Si65, Ir63–Si65 and Ir63–H68 formed, and Si65–H68 parted).", "eV": {"r²SCAN+rVV10": -2.78, "rev-vdW-DF2": -2.3, "RPBE": -1.59}, "agreement": "The slab's 2 methods with dispersion agree on the sign, and span 0.48 eV, or 17% of r²SCAN+rVV10's value. RPBE, without dispersion, has the same sign as r²SCAN+rVV10.", "zero_point_term_to_add_eV": {"r²SCAN+rVV10": -0.03}}], "states": {"about": "All of these are r²SCAN+rVV10's, unless a key names another method. An atom's number is its place in the cell, and a bonded neighbour is any atom within about 1.3 times the sum of the covalent radii, which at a saddle can be a mere contact. Energies count from the surface before the step, with any arriving gas far away. Stiff vibrations are the harmonic ones above 1300 cm⁻¹, of the atoms around the reacting bonds alone. Where a molecule has no bound empty level, its LUMO is a state of its box. A d band's centre is taken from 10 eV below the Fermi level to 5 eV above. The dipole is the whole cell's, and is positive where its positive end is on top.", "in_order": [{"state": "the surface before the step", "is": "a minimum", "bonded_neighbours_Å": {"Ir51": "9 Ir at 2.68 to 2.71", "Ir52": "9 Ir at 2.68 to 2.71"}, "bader_charges_e": {"Ir51": -0.07, "Ir52": -0.07}, "work_function_eV": 5.63, "d_band_centres_from_the_fermi_level_eV": {"Ir51": -2.39, "Ir52": -2.39}, "dipole_e_Å": 0.01}, {"state": "the arriving gas", "is": "a molecule of SiH₄", "lengths_Å": {"Si65–H67": 1.48}, "stiff_vibrations_per_cm": [2238, 2242, 2243, 2243], "bonded_neighbours_Å": {"Si65": "H69 1.48, H67 1.48, H68 1.48, H66 1.48", "H67": "Si65 1.48"}, "bader_charges_e": {"Si65": 2.77, "H67": -0.69}, "homo_lumo_gap_eV": {"r²SCAN+rVV10": 8.81}}, {"state": "the path's start", "is": "no minimum, but the point from which DFT's free relaxation began, as the potential's search placed it", "energy_eV": -0.23, "lengths_Å": {"Si65–H67": 1.49, "Si65–Ir52": 4.12, "H67–Ir51": 3.26}}, {"state": "the path's end", "is": "a minimum", "energy_eV": -2.78, "lengths_Å": {"Si65–H67": 2.16, "Si65–Ir52": 2.85, "H67–Ir51": 1.6}, "stiff_vibrations_per_cm": [2100, 2115, 2123, 2187], "bonded_neighbours_Å": {"Ir51": "H67 1.60, Si65 2.34, 9 Ir at 2.68 to 2.86", "Ir52": "9 Ir at 2.67 to 2.80, Si65 2.85", "Si65": "H69 1.49, H66 1.50, Ir51 2.34, Ir63 2.34, Ir52 2.85", "H67": "Ir51 1.60"}, "bader_charges_e": {"Ir51": -0.5, "Ir52": -0.07, "Si65": 2.45, "H67": -0.07, "sum over the atoms from the gas": 0.98}, "work_function_eV": 5.21, "dipole_e_Å": 0.25, "other_bonds_since_the_reactants": "Ir51–Si65, Ir63–Si65 and Ir63–H68 formed, and Si65–H68 parted"}]}, "structures": {"about": "Positions in Å of the reacting groups and the atoms that hold them, with the vacuum along +z. The slab is periodic in its plane, so two bonded atoms may be printed a cell apart. The minima and saddles are r²SCAN+rVV10's.", "the path's start": "Ir51 2.71 1.57 12.57; Ir52 1.36 3.91 12.57; Ir63 0.00 1.57 12.57; Si65 1.45 3.06 16.60; H66 2.12 4.38 16.64; H67 2.24 2.13 15.75; H68 0.09 3.22 16.02; H69 1.35 2.51 17.97", "the path's end": "Ir51 2.78 1.55 12.76; Ir52 1.36 3.95 12.58; Ir63 -0.07 1.55 12.76; Si65 1.36 1.92 14.58; H66 1.35 3.28 15.21; H67 3.44 1.49 14.22; H68 -0.70 1.48 14.22; H69 1.36 0.95 15.71"}, "notes_on_the_results": {"doubts": ["DFT gives the path's end an imaginary vibration, of 68i cm⁻¹, so it may be no true minimum. ", "By the path's end, Ir51–Si65, Ir63–Si65 and Ir63–H68 formed, and Si65–H68 parted too. The equation doesn't show that, and the energies include it."]}, "run_times": ["search for the step's paths with the learned potential PET-MAD and D3(BJ) (69 atoms): 662 s on 16 vCPUs (Intel Xeon).", "first guesses at the step's saddles with the learned potential PET-MAD and D3(BJ) (69 atoms): 229 s on 16 vCPUs (Intel Xeon).", "searches for saddles and their ends with a learned potential, and not DFT, 2 runs (69 atoms): 11 to 13 s each on one shared H100.", "relaxations with a learned potential, and not DFT, 2 runs (69 atoms): 28 to 30 s each on one shared H100.", "checks of the proposed structures with the learned potential PET-MAD and D3(BJ), 2 runs (69 atoms): 10 to 39 s each on 8 vCPUs (AMD EPYC).", "r²SCAN+rVV10 relaxation in our DFT code, with the learned potential PET-MAD choosing the steps, 4 runs (64 to 69 atoms): 95 to 535 s each on 16 vCPUs (AMD EPYC, Intel Xeon).", "r²SCAN+rVV10 single point in our DFT code, with a search for lower electronic states, 6 runs (64 to 69 atoms): 545 to 2,847 s each on 16 vCPUs (AMD EPYC, AMD EPYC 9755, AMD EPYC 9R45, Intel Xeon).", "r²SCAN+rVV10 relaxation of a molecule in our DFT code, with the learned potential PET-MAD choosing the steps (5 atoms): 14 s on 8 vCPUs (AMD EPYC).", "r²SCAN+rVV10 single point of a molecule in our DFT code, with a search for lower electronic states (5 atoms): 24 s on 8 vCPUs (AMD EPYC).", "r²SCAN+rVV10 search for saddles and their ends in our DFT code, with the learned potential PET-MAD choosing the steps (69 atoms): 983 s on 16 vCPUs (Intel Xeon).", "search for the lowest product with the learned potential PET-MAD and D3(BJ) (69 atoms): 201 s on 16 vCPUs (AMD EPYC).", "rev-vdW-DF2 single point of a molecule in our DFT code, with a search for lower electronic states (5 atoms): 16 s on 8 vCPUs (AMD EPYC).", "RPBE single point of a molecule in our DFT code, with a search for lower electronic states (5 atoms): 6 s on 8 vCPUs (AMD EPYC).", "rev-vdW-DF2 single point in our DFT code, with a search for lower electronic states, 2 runs (64 to 69 atoms): 251 to 741 s each on 16 vCPUs (AMD EPYC, AMD EPYC 9755).", "RPBE single point in our DFT code, with a search for lower electronic states, 2 runs (64 to 69 atoms): 260 to 1,231 s each on 16 vCPUs (AMD EPYC, Intel Xeon).", "r²SCAN+rVV10 force constants by finite differences in our DFT code, 2 runs (64 to 69 atoms): 601 to 2,970 s each on 16 vCPUs (AMD EPYC, Intel Xeon).", "r²SCAN+rVV10 force constants by finite differences in our DFT code (5 atoms): 113 s on 8 vCPUs (AMD EPYC)."]}